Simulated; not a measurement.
{"reaction": "SiF3(NSi2H6) → SiF3 + NSi2H6", "what": "Loss of NSi2H6 from (disilylamino)trifluorosilane as a radical, in the gas", "ligands": {"NSi2H6": "disilylamido"}, "about": "Each species is calculated as one uncharged molecule in vacuum, in its lowest form found, whatever its form in a real solid, liquid or vapour. Molecules are chosen to fill series, and some have never been made.", "series": ["Loss of X from SiF3X as a radical, in the gas", "Loss of NSi2H6 from Si(NSi2H6)Z3 as a radical, in the gas"], "method": {"program": "The DFT code, in Gaussian basis sets, with all electrons and scalar relativity (X2C).", "structures": "Shapes, conformers and spins were searched with the learned potential OrbMol-v2. The lowest few of each spin were then relaxed in PBE0-D3(BJ), which also gave the harmonic vibrations. That used x2c-TZVPPall on C and H, and the energies' basis on other atoms.", "energies": "Single points on those structures, each with a search for lower electronic states, in x2c-TZVPPall (quadruple zeta from K on) with added diffuse functions, and with no counterpoise correction. Open shells are unrestricted, and so is a singlet where that lowers it. Each species has the spin that is lowest in ωB97M-V, which is the main method. ωB97M(2) is a double hybrid.", "CCSD(T)": "On restricted Hartree–Fock orbitals, in x2c-TZVPPall, plus MP2's change on going to x2c-QZVPPall with added diffuse functions. Hf to Hg instead have cc-pwCVTZ-PP and cc-pwCVQZ-PP, with core potentials. The valence is correlated, with any shells just under it, and the rest is frozen. It isn't extrapolated to a complete basis.", "thermal_terms": "An ideal gas at 1 bar, of rigid rotors with PBE0-D3(BJ)'s unscaled harmonic vibrations. The entropy of modes under about 100 cm⁻¹ is damped by Grimme's formula. Only one conformer counts, so entropies and free energies of floppy molecules are rough. All the methods share these terms, and the spin–orbit shift.", "charges_and_bond_orders": "Intrinsic charges and spin populations come from the DFT code's own form of intrinsic atomic orbitals, and bond orders are Wiberg–Mayer indices in similar orbitals.", "spin_orbit_coupling": "Only degenerate radicals' first-order lowering is counted, from their PBE0 orbitals, or for a free atom from the DFT code's built-in PBE atom."}, "check_against_measurements": "This reaction counts as unchecked, as the check had too few cases like it. On 36 measured main-group bond enthalpies (nearly all to H, halogens or alkyls, and none of them to Ga or In), ωB97M-V is off by a mean of 10 kJ/mol (3.1%), and passes the marks that were set beforehand.", "check_of_the_search": "Of 139 random reactions that were searched again, with 2.5 times the effort and other random starts, 0 of 263 species and 2 of 32 saddles came out over 4 kJ/mol lower. The largest fall in a barrier was 41 kJ/mol (13%). The reaction enthalpies moved by a mean of 0.1 kJ/mol (0.04%). That leaves out 1 whose repeat hadn't ended.", "products_less_reactants": {"enthalpy_at_298_K_kJ_per_mol": {"ωB97M-V": 524.0, "PBE0-D3(BJ)": 496.8, "r²SCAN-D4": 483.6, "ωB97M(2)": 523.5, "CCSD(T)": 525.5}, "agreement": "The 5 values agree on its sign. They span 42 kJ/mol, or 8% of ωB97M-V's.", "its_parts_kJ_per_mol": {"ωB97M-V electronic energy": 536.6, "spin–orbit shift": 0.0, "PBE0-D3(BJ) zero-point energy": -15.6, "heating to 298 K": 2.9}, "PBE0-D3(BJ)_entropy_at_298_K_J_per_mol_K": 199, "ωB97M-V_Gibbs_energy_at_1_bar_kJ_per_mol": {"298 K": 465, "500 K": 424, "700 K": 385}, "D3(BJ)_dispersion's_part_of_PBE0's_value_kJ_per_mol": 13.3}, "the_broken_bond_in_PBE0-D3(BJ)": {"ligand": "NSi2H6", "distances_Å": {"Si–N": 1.681}, "bond_order": 0.87, "relaxed_force_constant_N_per_m": 487, "ligand's_intrinsic_charge_e": -0.35, "ligand's_Bader_charge_e": -0.75, "electronic_energy_to_part_the_unrelaxed_fragments_kJ_per_mol": 521, "their_relaxation_afterwards_kJ_per_mol": {"the rest": -1, "the ligand": -12}}, "ceilings_on_the_rate": {"method": "A rough ceiling, as no path was searched: the equilibrium constant, times the rate at which the two products would rejoin if every collision of hard spheres 5 Å across did so, and at most kT/h. A barrier to rejoining, a change of spin or the need to line up makes the real rate lower, perhaps by powers of ten. It's the forward rate alone, in the high-pressure limit, so a small molecule at a reactor's pressure can be far slower, and a surface far faster. The rates aren't checked against measurements, and an error of 10 kJ/mol changes one 8-fold at 300 °C. The methods share their entropies, whose error can be tenfold too, and isn't in the spread.", "200 °C": {"log10_of_the_rate_per_s": {"ωB97M-V": -37.6, "PBE0-D3(BJ)": -34.7, "r²SCAN-D4": -33.2, "ωB97M(2)": -37.6, "CCSD(T)": -37.8}, "spread_across_methods_in_powers_of_ten": 4.6, "in_ωB97M-V": {"set_by": "the products' parting", "ΔH_kJ_per_mol": 523, "log10_of_the_prefactor_of_exp(−ΔH/RT)_per_s": 20.1}}, "300 °C": {"log10_of_the_rate_per_s": {"ωB97M-V": -27.6, "PBE0-D3(BJ)": -25.1, "r²SCAN-D4": -23.9, "ωB97M(2)": -27.6, "CCSD(T)": -27.8}, "spread_across_methods_in_powers_of_ten": 3.8, "in_ωB97M-V": {"set_by": "the products' parting", "ΔH_kJ_per_mol": 522, "log10_of_the_prefactor_of_exp(−ΔH/RT)_per_s": 19.9}}, "400 °C": {"log10_of_the_rate_per_s": {"ωB97M-V": -20.6, "PBE0-D3(BJ)": -18.5, "r²SCAN-D4": -17.4, "ωB97M(2)": -20.5, "CCSD(T)": -20.7}, "spread_across_methods_in_powers_of_ten": 3.3, "in_ωB97M-V": {"set_by": "the products' parting", "ΔH_kJ_per_mol": 521, "log10_of_the_prefactor_of_exp(−ΔH/RT)_per_s": 19.8}}}, "species": [{"species": "SiF3(NSi2H6)", "name": "(disilylamino)trifluorosilane", "formula": "H6F3NSi3", "spin": "singlet", "starts_relaxed": {"by the learned potential": 16, "by DFT, until clearly higher": 1}, "in_PBE0-D3(BJ)": {"bonds_to_the_centre": [{"ligand": "F", "count": 3, "distances_Å": {"Si–F": 1.575}, "bond_order": 0.68, "relaxed_force_constant_N_per_m": 579, "ligand's_intrinsic_charge_e": -0.55}, {"ligand": "NSi2H6", "count": 1, "distances_Å": {"Si–N": 1.681}, "bond_order": 0.87, "relaxed_force_constant_N_per_m": 487, "ligand's_intrinsic_charge_e": -0.35}], "angles_degrees": {"F–Si–F": [106, 108], "F–Si–N": [109, 113]}, "centre's_charge_e": {"intrinsic": 1.99, "Bader": 3.29}, "dipole_moment_D": 2.11, "highest_filled_level_eV": -8.49, "orbital_gap_eV": 7.78, "zero_point_energy_kJ_per_mol": 176.4, "entropy_at_298_K_J_per_mol_K": 409, "strongest_harmonic_infrared_bands_[cm⁻¹,km/mol]": [[915, 470], [975, 333], [999, 288], [1091, 387], [2235, 262]], "atoms_Å": "Si 0.000 0.000 0.000; F 1.205 -0.047 1.013; F -0.863 1.277 0.332; F -0.877 -1.271 0.309; Si 0.062 1.416 -2.646; N 0.497 0.077 -1.604; Si 1.478 -1.200 -2.290; H 0.683 1.116 -3.960; H 0.595 2.694 -2.119; H -1.409 1.516 -2.797; H 1.705 -2.201 -1.220; H 2.774 -0.654 -2.760; H 0.776 -1.828 -3.435"}}, {"species": "SiF3", "name": "silicon trifluoride", "formula": "F3Si", "spin": "doublet", "⟨S²⟩_in_ωB97M-V": 0.751, "starts_relaxed": {"by the learned potential": 16, "by DFT, until clearly higher": 3}, "in_PBE0-D3(BJ)": {"bonds_to_the_centre": [{"ligand": "F", "count": 3, "distances_Å": {"Si–F": 1.581}, "bond_order": 0.73, "relaxed_force_constant_N_per_m": 555, "ligand's_intrinsic_charge_e": -0.54}], "angles_degrees": {"F–Si–F": [108]}, "centre's_charge_e": {"intrinsic": 1.63, "Bader": 2.55}, "centre's_intrinsic_spin_population": 0.83, "dipole_moment_D": 1.11, "highest_filled_level_eV": -7.92, "orbital_gap_eV": 4.48, "zero_point_energy_kJ_per_mol": 22.1, "entropy_at_298_K_J_per_mol_K": 283, "strongest_harmonic_infrared_bands_[cm⁻¹,km/mol]": [[282, 20], [399, 58], [826, 75], [954, 371]], "atoms_Å": "Si 0.000 0.000 0.000; F -1.015 0.765 0.940; F -0.079 0.652 -1.438; F 1.459 0.234 0.562"}}, {"species": "NSi2H6", "name": "disilylaminyl radical", "formula": "H6NSi2", "smiles": "[SiH3][N][SiH3]", "spin": "doublet", "⟨S²⟩_in_ωB97M-V": 0.754}], "run_times": ["search over shapes, conformers and spins, with the learned potential OrbMol-v2, 3 runs (4 to 13 atoms): 14 to 37 s each on 4 vCPUs (AMD EPYC).", "PBE0-D3(BJ) relaxations and vibrations, in the DFT code (13 atoms): 66 s on 8 vCPUs (AMD EPYC).", "single points in four functionals, with PBE0's charges and bond orders, in the DFT code (13 atoms): 54 s on 8 vCPUs (AMD EPYC).", "PBE0-D3(BJ) relaxations and vibrations, in the DFT code, 2 runs (4 to 9 atoms): 34 s each on 4 vCPUs (AMD EPYC).", "single points in four functionals, with PBE0's charges and bond orders, in the DFT code, 2 runs (4 to 9 atoms): 13 to 33 s each on 4 vCPUs (AMD EPYC).", "CCSD(T) in a triple-zeta basis, and MP2 in a quadruple-zeta one, in the DFT code (13 atoms): 79 s on 16 vCPUs (AMD EPYC).", "CCSD(T) in a triple-zeta basis, and MP2 in a quadruple-zeta one, in the DFT code (4 atoms): 16 s on 4 vCPUs (AMD EPYC).", "CCSD(T) in a triple-zeta basis, and MP2 in a quadruple-zeta one, in the DFT code (9 atoms): 49 s on 8 vCPUs (AMD EPYC).", "PBE0-D3(BJ) single points of the two unrelaxed fragments, in the DFT code (9 atoms): 7 s on 4 vCPUs (AMD EPYC)."]}